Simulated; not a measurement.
{"formula": "CaBiO3", "space_group": "R3", "property": "band gap", "method": {"name": "HSE06, without phonons or spin–orbit coupling, but for the values that name the coupling", "program": "dft", "known_error": "In our tests on 150 semiconductors to which it gave 1 to 4 eV, HSE06 missed the measured gap by 0.3 eV on average, and was up to about 1 eV too narrow in ionic ones."}, "notes": ["The change that spin–orbit coupling makes to the gap is from HSE06 made self-consistent with it.", "In our tests on 16 gaps under 4 eV, HSE06 with the coupling was 0.2 eV narrower than measured on average, and it can be 1 eV narrower in an ionic crystal.", "Coordinates of k are in the reciprocal axes of the conventional cell."], "values": {"band_gap_eV": 1.75, "gap_type": "indirect", "valence_top_at": "zone-boundary point k = (0, 0.5, 1)", "conduction_bottom_at": "zone-boundary point k = (0.5, 0, 0.5)", "least_direct_gap_eV": 2.28, "least_direct_gap_at": "zone-boundary point k = (0, 0, 1.5)", "band_gap_with_spin_orbit_eV": 1.67, "least_direct_gap_with_spin_orbit_eV": 2.23}, "structure": {"cell": {"a": 5.818, "c": 15.287}, "sites": [["Ca", "3a", 0, 0, 0], ["Ca", "3a", 0, 0, 0.494], ["Bi", "3a", 0, 0, 0.2181], ["Bi", "3a", 0, 0, 0.7081], ["O", "9b", 0.0443, 0.7081, 0.7734], ["O", "9b", 0.0612, 0.3761, 0.2813]], "relaxed_in": "r²SCAN", "starting_structure": "a calculated one from the Alexandria database"}, "ground_state": {"method": "r²SCAN", "program": "dft", "energy_above_hull_meV_per_atom": 20, "band_gap_eV": 1.18, "band_gap_with_spin_orbit_eV": 1.12, "magnetic_order": "none"}, "notes_on_the_results": {"notes": ["The remaining notes are on the crystal's structure and ground state.", "The crystal lies 20 meV per atom above another structure of this formula, one from OQMD in space group R3 too but with its atoms arranged differently."]}, "run_times": {"this_property": ["HSE06 single point with band energies, 2 runs (10 atoms, bands at 4 k-points): 15 s (3×3×3 k-mesh) and 28 s (100 k-points) on 16 vCPUs (AMD EPYC).", "HSE06+SOC single point with band energies (10 atoms, 3×3×3 k-mesh, bands at 4 k-points): 1.9 min on 16 vCPUs (AMD EPYC).", "Together these used 42 vCPU-minutes."]}}